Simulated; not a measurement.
{"formula": "PdGa", "space_group": "P2_13", "property": "a structure, formation energy and energy above competing phases from up to four learned potentials", "method": {"name": "a look by learned potentials, starting from the crystal as relaxed in r²SCAN", "program": "UPET 0.3.1; MACE 0.3.16; ASE 3.30", "run_in": "the learned potential PET-MAD", "as_run": ["Learned potentials relaxed the crystal again, with its symmetry kept, so the structure and all values here come from their relaxations and not from DFT's. They give no moments and no gap. This is PET-MAD's structure."], "in_general": "Up to four learned potentials, and not DFT, relax the crystal, its elements and its likeliest competing phases: PET-MAD 1.6 and PET-OMATPES, which learned r²SCAN, and PET-OMat and MACE-MPA-0, which learned PBE. The first that suits it gives the values. None has dispersion or tells magnetic orders apart. For nine in ten dense, nonmagnetic crystals, volume was within 1% of r²SCAN's, and energy above competing phases within 25 meV per atom. ASE relaxes each structure, and our own scripts compare their energies. A gas is taken as a solid, with a fixed correction to r²SCAN's gas in the potentials that learned that functional."}, "notes": ["potential | learned from | space group | volume (Å³ per atom) | formation energy (eV per atom) | height above the lowest mixture (meV per atom) | height above the formula's lowest other listed structure (meV per atom)", "Fixed settings of the potentials' relaxations of a crystal and its competing phases, unless a run says otherwise: BFGS moves the atoms and the cell together, in steps of up to 0.15 Å, until the forces are under 0.003 eV/Å or ten energies in a row lie within 0.04 meV per atom. It stops after 300 steps, or fewer in a cell of over 20 atoms, and has then settled only if its energy moved by under 2 meV per atom in the last fifth of those steps."], "structure": {"cell": {"a": 4.905}, "sites": [["Pd", "4a", 0.3581, 0.3581, 0.3581], ["Ga", "4a", 0.6571, 0.6571, 0.6571]], "relaxed_in": "r²SCAN", "starting_structure": "a measured one from the Crystallography Open Database"}, "values": {"volume_in_a_learned_potential_at_its_own_relaxed_structure_in_Å³_per_atom": 14.7, "formation_energy_in_a_learned_potential_at_its_own_relaxed_structures_in_eV_per_atom": -0.674, "energy_above_competing_phases_in_a_learned_potential_at_its_own_relaxed_structures_in_meV_per_atom": -71}, "notes_on_the_results": {"notes": ["Learned potentials relaxed the crystal again, with its symmetry kept, so the structure and all values here come from their relaxations and not from DFT's. They give no moments and no gap. This is PET-MAD's structure.", "Relaxed PdGa: space group P2_13, 8 atoms in the primitive cell, 14.70 Å³ per atom, 9.95 g/cm³", "{\"group\": \"P2_13\", \"cell\": {\"a\": 4.899}, \"sites\": [[\"Pd\", \"4a\", 0.3541, 0.3541, 0.3541], [\"Ga\", \"4a\", 0.6565, 0.6565, 0.6565]]}", "Neighbours: Pd has 7 Ga (1 at 2.57, 3 at 2.59 and 3 at 2.68 Å) and 6 Pd at 3.01 Å. Ga has 7 Pd (1 at 2.57, 3 at 2.59 and 3 at 2.68 Å) and 6 Ga at 3.03 Å.", "PET-MAD | r²SCAN | P2_13 | 14.70 | −0.674 | −71 | −24", "PET-OMATPES | r²SCAN | P2_13 | 14.77 | −0.661 | −76 | −27", "PET-OMat | PBE | P2_13 | 15.26 | −0.656 | −84 | −34", "MACE-MPA-0 | PBE | P2_13 | 15.18 | −0.674 | −92 | −36", "Each potential's energies are on its own scale. It relaxed the elements too, and the listed phases that were likeliest to compete: 7 compounds of other formulas and one other structure of this formula. In PET-MAD the energy above these competing phases is −71 meV per atom, which is the height above the mixture.", "In PET-MAD and PET-OMat, the lowest mixture is 58% Pd₄Ga₃ (from Alexandria, space group R-3) and 42% Pd₂Ga₃ (structure by analogy, space group P-3m1), by atoms. In PET-OMATPES and MACE-MPA-0, it is 56% Pd₂Ga₃ (structure by analogy, space group P-3m1) and 44% Pd₅Ga₃ (from the Materials Project, space group Pbam), by atoms. In each potential, the formula's lowest other listed structure is PdGa (structure by analogy, space group R-3).", "Relaxing the crystal took 6 steps in PET-MAD, 5 steps in PET-OMATPES (from PET-MAD's result), 6 steps in PET-OMat and 8 steps in MACE-MPA-0."]}, "run_times": {"this_calculation": ["The learned potentials MACE-MPA-0, PET-MAD, PET-OMat and PET-OMATPES, relaxation in each, 13 runs: from 17 s (8 atoms) to 39 s (26 atoms) on 4 vCPUs, summing to 5.8 min."]}}